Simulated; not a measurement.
{"material": "amorphous C₅₈H₄₂ at 1.944 g/cm³", "nominal_atomic_percent": {"C": 58.0, "H": 42.0}, "how_its_cells_were_made": "Learned potentials (NEPs) cooled 6 melts of about 143 atoms (starting temperature 4000 K) at 8.8 to 35 K/ps, at the stated density. Of several coolings of each, the amorphous one of lowest energy was annealed by the learned potential PET-MAD. The amorphous ones were 5 from NEP89. VASP, in r²SCAN+rVV10 without spin, then relaxed each glass's atoms at 0 K. Springs hindered gas molecules from forming while it was hot. The density is an input. So fast a quench leaves far more dangling bonds than a real film has, and the composition may really crystallise or unmix.", "remarks": ["Some of these results are doubtful; see the notes after them."], "cell": "Number 3 of 5. One cell's values scatter about the glass's.", "atoms_in_the_cell": {"C": 83, "H": 60}, "structure": {"method": "A learned potential's quench, last relaxed in r²SCAN+rVV10 by our DFT code.", "cubic_cell_side_angstrom": 9.666, "positions_angstrom": {"C": [[3.07, 3.17, 5.74], [8.31, 2.19, 6.65], [2.76, 8.72, 0.74], [1.01, 6.19, 4.99], [1.67, 5.28, 2.36], [8.77, 8.44, 8.29], [7.36, 7.04, 4.52], [0.75, 5.35, 7.16], [3.31, 8.66, 8.06], [7.58, 1.66, 0.58], [0.75, 7.46, 1.51], [3.51, 1.16, 4.42], [6.99, 2.13, 7.54], [4.62, 3.89, 3.27], [8.92, 5.68, 2.46], [7.03, 3.54, 3.34], [2.04, 4.84, 7.1], [7.07, 3.92, 9.4], [3.29, 8.7, 5.68], [3.55, 1.09, 6.89], [3.21, 8.0, 6.86], [3.16, 2.56, 4.52], [2.25, 4.71, 3.44], [1.65, 4.64, 9.5], [2.46, 4.47, 5.85], [3.35, 2.48, 6.95], [0.18, 9.65, 6.43], [8.48, 0.58, 0.32], [0.51, 1.64, 3.5], [2.85, 8.06, 9.26], [8.09, 3.06, 4.0], [5.31, 7.7, 1.57], [4.86, 6.14, 5.01], [8.02, 9.08, 9.26], [0.61, 2.17, 0.54], [3.2, 0.44, 0.91], [7.95, 0.92, 5.0], [3.55, 1.06, 9.31], [3.89, 0.43, 3.34], [3.17, 3.48, 3.36], [3.55, 0.37, 8.09], [3.47, 0.41, 5.66], [9.51, 3.02, 3.54], [6.64, 7.68, 7.27], [0.19, 4.45, 9.29], [6.26, 1.6, 0.98], [7.73, 6.51, 2.18], [7.95, 2.24, 5.17], [4.63, 6.4, 3.56], [4.91, 5.35, 1.39], [9.39, 3.2, 0.25], [6.12, 7.75, 8.62], [9.47, 4.41, 7.82], [5.68, 3.2, 3.71], [2.03, 8.19, 1.86], [5.9, 8.87, 1.02], [4.24, 0.83, 1.99], [8.47, 0.62, 6.35], [1.91, 5.15, 4.76], [0.69, 7.09, 3.88], [6.58, 3.4, 8.08], [3.29, 3.11, 8.18], [9.55, 2.98, 7.13], [6.94, 6.96, 3.16], [7.92, 6.16, 5.33], [5.58, 0.48, 1.42], [0.4, 8.92, 7.76], [8.11, 7.53, 7.36], [8.67, 6.74, 6.41], [8.06, 2.96, 0.28], [5.55, 7.46, 3.0], [2.65, 4.44, 8.36], [6.0, 4.27, 7.06], [7.59, 0.24, 3.75], [5.22, 6.67, 9.02], [2.14, 4.91, 1.04], [6.67, 8.61, 9.49], [0.61, 6.37, 2.53], [5.06, 6.61, 0.8], [0.16, 0.88, 0.49], [3.58, 2.42, 9.32], [0.35, 6.25, 6.22], [4.78, 5.19, 2.7]], "H": [[7.48, 4.93, 9.28], [0.85, 0.06, 0.53], [3.13, 8.17, 4.76], [5.56, 2.29, 4.29], [3.21, 4.89, 1.05], [2.42, 7.06, 9.19], [0.74, 1.25, 4.48], [8.79, 5.18, 3.4], [1.82, 9.0, 2.56], [5.89, 3.74, 6.12], [4.24, 1.91, 1.98], [8.08, 5.12, 5.08], [9.43, 7.62, 4.03], [5.45, 8.35, 3.61], [4.29, 6.66, 8.46], [7.58, 0.96, 2.95], [6.66, 5.13, 6.9], [2.96, 6.95, 6.85], [6.56, 9.54, 3.82], [1.64, 2.41, 0.67], [7.79, 0.06, 6.97], [2.31, 0.95, 1.31], [0.49, 3.09, 6.23], [2.69, 7.49, 2.38], [6.22, 1.75, 6.86], [8.23, 9.08, 3.46], [0.75, 7.08, 0.49], [2.88, 2.97, 2.44], [5.06, 7.07, 5.51], [8.47, 4.82, 7.7], [0.43, 3.63, 4.22], [0.93, 9.57, 8.43], [1.46, 1.75, 2.98], [7.16, 4.09, 2.42], [8.94, 4.9, 1.72], [4.0, 5.7, 5.48], [0.46, 2.34, 7.79], [7.22, 8.02, 4.95], [9.61, 3.45, 2.56], [3.99, 9.05, 3.53], [6.2, 6.85, 6.74], [7.44, 6.64, 1.15], [5.71, 5.75, 8.72], [9.61, 0.92, 2.94], [1.46, 7.85, 3.88], [4.85, 4.49, 0.74], [6.33, 8.58, 6.71], [5.03, 4.69, 7.31], [5.69, 5.46, 5.14], [7.19, 1.38, 8.28], [1.04, 8.07, 7.58], [3.52, 2.94, 0.6], [3.44, 5.17, 8.56], [5.77, 2.54, 1.13], [0.29, 8.95, 5.6], [6.27, 4.08, 0.44], [3.61, 6.76, 3.44], [0.97, 0.73, 6.31], [9.36, 5.34, 0.02], [9.55, 8.13, 1.59]]}}, "density": {"method": "It's an input.", "g_per_cm3": 1.94}, "pressure": {"method": "The static pressure at that density, in r²SCAN+rVV10 by our DFT code.", "known_error": "It was within 1.5 GPa of VASP's in 19 films. It depends on the quench, and isn't a prediction of a deposited film's stress.", "caution": "Some of these results are doubtful; see the notes after them.", "gpa": 14.6, "notes_on_the_results": {"caution": ["At this density the quenched network is strongly compressed, so the values below aren't those of a film that is free of stress."]}}, "thermal_conductivity": {"method": "Calculated by the harmonic theory of Allen and Feldman, in r²SCAN+rVV10 without spin, by our plane-wave PAW DFT code. That relaxed the cell's atoms again at its volume, to 0.003 eV/Å, and found its force constants by perturbation theory, at 500 eV and the k-point (¼, ¼, ¼). They were interpolated to 4×4×4 wavevectors. The long-ranged forces of the Born charges are left out in this cell, where the filled and empty levels at that k-point, which may be a defect's, lie within 0.5 eV, and the levels there are smeared by 0.05 eV. A mode's diffusivity sums its couplings to the others by the heat flux, and we gave that sum's delta function a Gaussian's standard deviation of 2.6 meV, which is four spacings of the lower half of the modes. The modes have Bose–Einstein statistics, and the structure is frozen at every temperature. Anharmonicity, the long free paths of sound waves, any electrons' heat and a film's interfaces are left out.", "known_error": "It failed its check, and can read far too low. For 17 films of silicon nitride, silicon and carbon at room temperature, it gave a median 0.7 of the measured value, and 0.4 to 1.0 for eight in ten. It told them apart no better than one constant does. Hydrogenated silicon came out at a third of the measured value, and a bulk diamond-like carbon at under a tenth. Three carbon films read 0.8 to 1.5 at room temperature, and 0.4 to 0.9 at 100 K.", "at_300_k_w_per_m_k": 1.09, "along_x_y_and_z_at_300_k_w_per_m_k": [0.803, 0.981, 1.49], "by_temperature_w_per_m_k": {"100 K": 0.378, "150 K": 0.602, "200 K": 0.796, "250 K": 0.957, "300 K": 1.09, "400 K": 1.29, "500 K": 1.43, "600 K": 1.52}}, "notes_on_the_results": {"remarks": ["1 of the 6 melts ended with crystallites or stacked layers, and is left out."]}, "run_times": ["r²SCAN+rVV10 relaxation, perturbation theory and Allen–Feldman sums in our DFT code (143 atoms): 572 s on 16 vCPUs (AMD EPYC)."]}